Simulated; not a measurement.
{"formula": "PrHg", "space_group": "Pm-3m", "property": "Raman spectrum", "method": {"name": "harmonic modes at Γ, from force constants by displacements in r²SCAN", "program": "Our DFT code, with our own scripts for the modes and their symmetries", "known_error": "In our tests on 8 metals, half of 23 measured Raman lines were met within 2.1%, but three were 13 to 15% off."}, "notes": ["Scattering by magnons is left out.", "The k-points can move a metal's low modes far: in our tests a denser mesh raised one by half in one metal, and made a large imaginary one real in another.", "Our tests of these vibrations against measurement had no crystal with a partly filled 4f shell in the core.", "The values leave out spin–orbit coupling.", "The remaining notes are on the crystal's structure and ground state.", "Pr is calculated as trivalent, with its 4f electrons held in the core, so their moment and levels are left out. Its PAW file is pslibrary's, regenerated with an added f projector that was set by agreement with VASP.", "The ground state's values with spin–orbit coupling are our DFT code's without it, plus the changes that VASP finds in r²SCAN, since our DFT code can't add it with our PAW files that hold 4f electrons in the core.", "r²SCAN can give a metal moments that are too large, or that the real one lacks, and can choose the wrong order."], "caution": "Some of these results are doubtful; see the notes after them.", "values": {"lines_allowed_by_symmetry": 0, "strongest_line_cm-1": null, "strongest_line_percent_of_area": null, "strongest_line_efficiency_1e-9_per_cm_per_sr": 0, "total_efficiency_1e-9_per_cm_per_sr": 0, "lines": [], "optical_modes_by_where_symmetry_allows_them": {"infrared": "T1u"}}, "structure": {"cell": {"a": 3.843}, "sites": [["Pr", "1a", 0, 0, 0], ["Hg", "1b", 0.5, 0.5, 0.5]], "relaxed_in": "r²SCAN", "starting_structure": "a measured one from the Crystallography Open Database"}, "ground_state": {"method": "r²SCAN", "program": "our DFT code", "energy_above_hull_meV_per_atom": 0, "magnetic_order_without_4f_moments": "ferromagnetic"}, "notes_on_the_results": {"notes": ["There is no first-order Raman line. Weaker scattering by pairs of phonons isn't calculated.", "The forces are far from proportional to the displacements, so these frequencies are rough.", "A separate calculation of its harmonic spectrum, by frozen waves, found no imaginary mode at its own wavevectors."]}, "run_times": {"this_property": ["Our DFT code, r²SCAN finite-difference Γ-point phonons with their ground state (2 atoms, 3,456 k-points, spin-polarised): 60 s on 16 vCPUs (Intel Xeon)."]}}